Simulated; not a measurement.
{"formula": "NiAl2S4", "space_group": "P4_122", "property": "Bader charges", "method": {"name": "r²SCAN, with Bader's analysis of the density", "program": "our DFT code", "known_error": "In our tests on over 100 crystals, our DFT code's and VASP's mean charges of an element differed by 0.01 e in the median, and by about 0.3 e at most, in perchlorates, where our DFT code's match a calculation with all the electrons."}, "notes": ["Sites are numbered by element in the order of the structure's list, and are given only where an element's atoms differ by 0.05 e or more.", "A Bader charge is not an oxidation state: in a salt it's usually smaller, and in an alloy it also counts how the atoms share the space.", "Our own script averages the atoms' charges, and gives any maximum of the density on a bond between two like atoms of a non-metal or metalloid to those atoms.", "The remaining notes are on the crystal's structure and ground state.", "r²SCAN can choose the wrong magnetic order, or give one to a crystal that really has none."], "caution": "The crystal's structure or ground state is in some doubt; see the notes after the results.", "values": {"mean_charges_e": {"Ni": 0.89, "Al": 2.35, "S": -1.4}, "charges_of_unlike_sites_e": {"S1": -1.33, "S2": -1.48}, "mean_basin_volumes_Å3": {"Ni": 10.2, "Al": 5.0, "S": 25.5}}, "structure": {"cell": {"a": 7.008, "c": 9.946}, "sites": [["Ni", "4a", 0, 0.2463, 0], ["Al", "4b", 0.5, 0.2421, 0], ["Al", "4c", 0.2505, 0.2505, 0.375], ["S", "8d", 0.0134, 0.2495, 0.7574], ["S", "8d", 0.2509, 0.4825, 0.9919]], "relaxed_in": "r²SCAN", "starting_structure": "a calculated one from the Open Quantum Materials Database"}, "ground_state": {"method": "r²SCAN", "program": "our DFT code", "energy_above_hull_meV_per_atom": 0, "magnetic_order": "antiferromagnetic"}, "notes_on_the_results": {"notes": ["The remaining notes are on the crystal's structure and ground state.", "Without a U, the gap in r²SCAN of a compound with moments on an open d shell can be several times too narrow."]}, "run_times": {"this_property": ["Our DFT code, r²SCAN single point with Bader charges (56 atoms, 48 k-points, spin-polarised): 4.3 min on 16 vCPUs (Intel Xeon)."]}}